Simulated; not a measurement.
{"formula": "TiWCr", "space_group": "I4mm", "property": "magnetic ordering temperature, exchange couplings and magnons", "method": {"name": "r²SCAN linear response, with a classical Monte Carlo", "program": "The DFT code and UppASD 6.0.2"}, "notes": ["The spins are turned slightly, with all the electrons free to relax, and the energy is mapped on E = −Σ J e·e over pairs of unit vectors, so a positive J favours parallel spins.", "The Curie–Weiss temperature is much rougher than an ordering temperature, and can have the wrong sign where couplings compete.", "A coupling's neighbours are the number of such pairs that an atom of its first site has, on average.", "The values leave out spin–orbit coupling.", "The remaining notes are on the crystal's structure and ground state.", "r²SCAN puts the magnetic metals Cr, Fe and Co too low in energy beside many of their compounds, so one that has been made can seem unstable, most of all where that element is among its competing phases."], "caution": "Some of these results are doubtful; see the notes after them.", "values": {"curie_temperature_K": 45, "mean_field_temperature_K": 55, "curie_weiss_temperature_K": 55, "model_keeps_the_order": true, "magnon_bandwidth_meV": 239, "mean_spins_with_what_they_induce_μB": {"Cr": 0.21}, "chief_couplings": [{"pair": "Cr–Cr", "distance_Å": 3.04, "neighbours": 4, "J_meV": 2.33}, {"pair": "Cr–Cr", "distance_Å": 4.3, "neighbours": 4, "J_meV": -0.46}, {"pair": "Cr–Cr", "distance_Å": 5.17, "neighbours": 8, "J_meV": 0.07}, {"pair": "Cr–Cr", "distance_Å": 6.08, "neighbours": 4, "J_meV": 0.42}, {"pair": "Cr–Cr", "distance_Å": 6.8, "neighbours": 8, "J_meV": 0.25}, {"pair": "Cr–Cr", "distance_Å": 8.6, "neighbours": 4, "J_meV": -0.23}, {"pair": "Cr–Cr", "distance_Å": 9.62, "neighbours": 8, "J_meV": 0.15}]}, "structure": {"cell": {"a": 3.042, "c": 9.393}, "sites": [["Ti", "2a", 0, 0, 0], ["W", "2a", 0, 0, 0.3141], ["Cr", "2a", 0, 0, 0.6682]], "relaxed_in": "r²SCAN", "starting_structure": "a calculated one from the Alexandria database"}, "ground_state": {"method": "r²SCAN", "program": "dft", "energy_above_hull_meV_per_atom": 122, "magnetic_order": "ferromagnetic", "kind_of_order_is_decided_in_this_method": false}, "notes_on_the_results": {"notes": ["In this calculation it is a metal.", "All of one atom's couplings add up to: Cr +14.1 meV. The model fades them out between 12 and 24 Å, and each sum is of the faded ones, though the chief couplings are given whole.", "In the model this order is stable against every small turn, so no spiral, canting or other order lies lower.", "Moments this small change their size as they turn, which the model leaves out, so the temperatures may be wrong by a factor of two or more.", "The magnons are from linear spin-wave theory without anisotropy, and the stiffness D of ħω = Dq² is 449 meV Å², the geometric mean of three principal values that run from 94 to 980. That is an exchange stiffness A of 0.88 pJ/m. But the long waves depend too much on distant couplings for that to be given as a value. The higher magnons would be broadened by the electrons' spin flips. The model holds these small moments at a fixed size, so its magnons may be far off.", "The response is on a k-mesh of 2,048 points, with a smearing of 0.1 eV.", "A metal's distant couplings converge slowly. In our test on 142 metals of up to 16 atoms, by the force theorem, a k-mesh 1.5 times as fine, with the couplings faded out by 36 Å, changed the mean-field temperature by a median 1%. It changed those stiffnesses and magnon speeds that we would give as values by a median 3%, and one in ten by over 14%, and it reversed the order's stability against small turns in 9 of the metals.", "The remaining notes are on the crystal's structure and ground state.", "The magnetic order is undecided, since the lowest states are too close to rank with confidence. DFT often gives a metal weak moments that the real one lacks, so this one's may not be real."]}, "run_times": {"this_property": ["r²SCAN single point (3 atoms, 400 k-points, spin-polarised, light settings): 10 s on 4 vCPUs (Intel Xeon).", "r²SCAN single point with exchange couplings (3 atoms, 2,048 k-points, spin-polarised): 9.3 min on 4 vCPUs (Intel Xeon).", "UppASD, classical Heisenberg Monte Carlo temperature scan with the model's ground state and spin waves (1 spin and 658 couplings per cell, supercells of some thousands of spins): 4.2 min on 4 vCPUs (AMD EPYC).", "Together these used 54 vCPU-minutes."]}}